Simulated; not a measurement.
{"formula": "Gd4TiO4Se4", "space_group": "C2/m", "property": "phonon spectrum", "method": {"name": "harmonic phonons by finite displacements in r²SCAN", "program": "Our DFT code for the forces and phonopy 4.13 for the interpolation, with our own scripts for the force constants and sums", "known_error": "In our tests of r²SCAN, 11 of 136 crystals with a measured structure had an imaginary mode, and in 7 crystals whose lowest mode was at 20i to 73i cm⁻¹, VASP's lay within 9 cm⁻¹ of it."}, "notes": ["The force constants are from frozen waves at 8 distinct wavevectors, on a superlattice that is at least 7 Å across.", "Its magnetic state has less symmetry than its space group, as has any distortion that comes with it, which can split modes, and where it makes two kinds of one named point, the softer is listed.", "The LO–TO splitting is from Born charges and ε∞ found by perturbation theory in our DFT code with PBEsol, on the crystal as relaxed in PBEsol, so the longitudinal modes and the highest frequency are less sure than the rest.", "The zone's boundary is listed only where a wave doubles the cell.", "The dispersion's lines are in the reciprocal axes of the conventional cell, and run from Γ up to the wave that doubles the primitive cell. A point with * is interpolated, which is least sure for the lowest branches, and can make a real mode imaginary. At ζ = 0 the longitudinal modes have their shift for that direction. On a superlattice under 10 Å across, a low mode with * can be off by half or more, as one was in our test of HfVGe. The moments make some equivalent directions unlike. Each line is only one of those, and its indices don't say which.", "A negative frequency is an imaginary one.", "Wavevectors q are in the reciprocal axes of the conventional cell.", "The remaining notes are on the crystal's structure and ground state.", "r²SCAN can choose the wrong magnetic order, or give one to a crystal that really has none."], "caution": "Some of these results are doubtful; see the notes after them.", "structure": {"cell": {"a": 15.881, "b": 3.761, "c": 9.699, "beta": 117.85}, "sites": [["Gd", "4i", 0.2233, 0, 0.3258], ["Gd", "4i", 0.475, 0, 0.6689], ["Ti", "2a", 0, 0, 0], ["O", "4i", 0.0517, 0, 0.2204], ["O", "4i", 0.3172, 0, 0.5901], ["Se", "4i", 0.116, 0, 0.6322], ["Se", "4i", 0.3793, 0, 0.984]], "relaxed_in": "r²SCAN", "starting_structure": "a measured one from the Crystallography Open Database"}, "values": {"has_imaginary_modes": true, "most_imaginary_frequency_cm-1": -111, "most_imaginary_at": "q = (0, 0, 1/2)", "highest_frequency_cm-1": 630, "optical_frequencies_at_gamma_cm-1": [-111, 67, 70, 81, 83, 93, 98, 99, 102, 102, 110, 110, 111, 126, 130, 130, 149, 163, 165, 168, 180, 183, 250, 288, 338, 357, 358, 394, 395, 398, 429, 463, 476, 497, 561, 618], "frequencies_at_zone_boundary_cm-1": {"q = (0, 0, 1/2)": [-111, 33, 42, 50, 58, 71, 81, 85, 92, 98, 99, 105, 109, 111, 112, 117, 123, 129, 131, 150, 166, 166, 171, 181, 182, 252, 294, 354, 355, 366, 383, 408, 424, 437, 474, 485, 495, 611, 621], "q = (1, 0, 0)": [-111, 33, 52, 54, 60, 76, 81, 84, 87, 94, 102, 108, 109, 111, 116, 117, 125, 129, 133, 136, 146, 160, 169, 187, 189, 256, 291, 356, 361, 367, 383, 405, 436, 451, 474, 482, 493, 559, 623], "q = (1, 0, 1/2)": [-111, 37, 37, 63, 64, 69, 76, 79, 92, 96, 97, 106, 110, 113, 117, 121, 126, 129, 135, 140, 146, 164, 172, 180, 201, 255, 288, 339, 359, 361, 391, 396, 398, 428, 476, 503, 503, 596, 615], "q = (1/2, 1/2, 0)": [20, 81, 85, 88, 92, 96, 104, 108, 108, 113, 116, 125, 128, 133, 139, 139, 140, 144, 147, 156, 159, 172, 181, 186, 195, 242, 284, 316, 333, 353, 364, 379, 382, 441, 464, 494, 520, 556, 585], "q = (1/2, 1/2, 1/2)": [20, 71, 81, 92, 95, 98, 103, 106, 111, 117, 118, 129, 130, 133, 139, 139, 144, 146, 148, 153, 156, 173, 173, 189, 192, 243, 285, 316, 332, 353, 365, 380, 380, 442, 462, 496, 523, 557, 584]}, "dispersion_cm-1": {"(ζ, 0, 0)": {"ζ = 0": [-111, 0, 0, 0, 68, 70, 81, 83, 96, 98, 102, 102, 103, 110, 110, 111, 126, 130, 131, 163, 165, 167, 172, 180, 183, 252, 291, 357, 358, 365, 395, 398, 420, 429, 475, 476, 497, 561, 618], "ζ = 1/2*": [-111, 26, 27, 51, 62, 72, 74, 87, 91, 96, 104, 105, 107, 107, 111, 115, 126, 129, 130, 148, 157, 168, 170, 184, 186, 254, 291, 356, 361, 362, 391, 401, 433, 433, 475, 476, 500, 558, 622], "ζ = 1": [-111, 33, 52, 54, 60, 76, 81, 84, 87, 94, 102, 108, 109, 111, 116, 117, 125, 129, 133, 136, 146, 160, 169, 187, 189, 256, 291, 356, 361, 367, 383, 405, 436, 451, 474, 482, 493, 559, 623]}, "(0, ζ, 0)": {"ζ = 0": [0, 0, 0, 67, 70, 76, 81, 86, 93, 98, 99, 102, 103, 110, 111, 126, 130, 130, 149, 163, 165, 168, 173, 180, 183, 250, 288, 338, 357, 394, 395, 398, 410, 429, 463, 476, 497, 561, 618], "ζ = 1/2*": [20, 81, 85, 87, 94, 95, 104, 106, 110, 113, 115, 125, 128, 134, 139, 139, 141, 143, 148, 156, 159, 171, 181, 190, 191, 243, 284, 316, 331, 357, 361, 380, 381, 442, 463, 492, 524, 555, 585], "ζ = 1": [-111, 33, 52, 54, 60, 76, 81, 84, 87, 94, 102, 108, 109, 111, 116, 117, 125, 129, 133, 136, 146, 160, 169, 187, 189, 256, 291, 356, 361, 367, 383, 405, 436, 451, 474, 482, 493, 559, 623]}, "(0, 0, ζ)": {"ζ = 0": [-111, 0, 0, 0, 67, 70, 81, 83, 94, 98, 102, 102, 110, 110, 110, 111, 126, 130, 149, 152, 163, 165, 172, 180, 183, 251, 293, 352, 357, 358, 395, 398, 419, 429, 476, 489, 497, 604, 618], "ζ = 1/4*": [-111, 21, 24, 43, 63, 64, 83, 84, 93, 99, 100, 103, 110, 111, 111, 112, 125, 129, 141, 150, 164, 167, 173, 179, 183, 252, 294, 352, 357, 361, 391, 401, 422, 433, 475, 486, 497, 607, 620], "ζ = 3/8*": [-111, 29, 35, 56, 59, 61, 84, 85, 93, 99, 99, 104, 109, 111, 111, 115, 124, 129, 134, 150, 165, 167, 171, 181, 183, 252, 294, 353, 356, 364, 386, 406, 424, 436, 474, 485, 496, 610, 621], "ζ = 1/2": [-111, 33, 42, 50, 58, 71, 81, 85, 92, 98, 99, 105, 109, 111, 112, 117, 123, 129, 131, 150, 166, 166, 171, 181, 182, 252, 294, 354, 355, 366, 383, 408, 424, 437, 474, 485, 495, 611, 621]}}, "density_of_states": {"bin_width_cm-1": 40, "percent_of_modes": [1, 8, 22, 22, 10, 2, 1, 3, 6, 6, 4, 4, 3, 3, 2, 1], "percent_imaginary": 0.5}, "mean_frequency_cm-1": null, "zero_point_energy_meV_per_atom": null, "vibrational_entropy_J_per_K_mol_atoms": null, "isochoric_heat_capacity_J_per_K_mol_atoms": null}, "ground_state": {"method": "r²SCAN", "program": "our DFT code", "energy_above_hull_meV_per_atom": 0, "magnetic_order": "antiferromagnetic", "kind_of_order_is_decided_in_this_method": false}, "notes_on_the_results": {"notes": ["There are imaginary modes at 4 of the 8 wavevectors that were calculated. The lowest calculated mode is 111i cm⁻¹ at q = (0, 0, 1/2). It has 82% of its kinetic energy on Ti and 18% on Se, and moves the atoms mostly along b. Ti moves furthest. So the crystal would distort at 0 K, unless zero-point motion prevents it. Heat can make such a structure stable, which harmonic phonons can't show.", "The optical frequencies at Γ are without the shift of the longitudinal modes, which takes none above the highest.", "The sums over the modes don't count as values, since they need every mode to be real. With every imaginary mode, which is 0.5% of all, taken as a real one of the same size, the sums over the zone give a mean frequency of 226 cm⁻¹, a zero-point energy of 42.0 meV per atom, and at 298 K an entropy of 30.4 and a heat capacity of 22.0 J/(K·mol of atoms). The lowest gap in the spectrum runs from 256 to 279 cm⁻¹.", "The forces are those of its calculated antiferromagnetic order at 0 K.", "The remaining notes are on the crystal's structure and ground state.", "The magnetic order is undecided, since the lowest states are too close to rank with confidence.", "At its size, the gap in r²SCAN is typically 20 to 40% too narrow, by our tests, and can be under half the real one."]}, "run_times": {"this_property": ["Our DFT code, r²SCAN single point, 190 runs (spin-polarised): from 1.9 min (26 atoms, 128 k-points) to 9.0 min (52 atoms, 64 k-points) on 16 vCPUs, summing to 18 h.", "Our DFT code, PBEsol single point, 3 runs (26 atoms, spin-polarised): from 21 s (3×3×3 k-mesh) to 58 s (96 k-points) on 16 vCPUs (AMD EPYC), summing to 2.2 min.", "Our DFT code, PBEsol relaxation (26 atoms, 45 k-points, spin-polarised, 6 steps): 50 s on 16 vCPUs (AMD EPYC).", "Our DFT code, PBEsol single point with band energies, 6 runs (26 atoms, 90 k-points, spin-polarised): from 47 s (bands at 15 k-points) to 2.4 min (bands at 176 k-points) on 16 vCPUs (AMD EPYC), summing to 7.9 min.", "Our DFT code, PBEsol DFPT permittivity and Born charges with their ground state (26 atoms, 90 k-points, 264-point k-mesh for the density and further k-points of its own for the field's response, spin-polarised): 27 min on 32 vCPUs (Intel Xeon).", "phonopy, phonon spectrum and thermal properties from given force constants (13 atoms): 7 s on 4 vCPUs (AMD EPYC).", "phonopy, phonon density of states from given force constants (13 atoms): 3 s on 4 vCPUs (AMD EPYC).", "phonopy, phonon dispersion from given force constants (13 atoms): 2 s on 4 vCPUs (AMD EPYC).", "Together these used 302 vCPU-hours."]}}